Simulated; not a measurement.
{"molecule": "Ru(CO)2(tBu-dad)", "what": "How dicarbonyl(1,4-di-tert-butyl-1,4-diazabutadiene)ruthenium ionises, takes up an electron and breaks into ions, in the gas", "formula": "C12H20N2O2Ru", "ligands": {"CO": "carbonyl", "tBu-dad": "1,4-di-tert-butyl-1,4-diazabutadiene"}, "about": "Each species is calculated as one molecule in vacuum, in its lowest form found. Molecules are chosen to fill series, and some have never been made.", "series": ["The ions of Ru(CO)2L (L neutral), in the gas", "The ions of Ru(CO)ₙ(tBu-dad), in the gas", "Ions by the loss of CO from Ru(CO)2L (L neutral), in the gas", "Ions by the loss of CO from Ru(CO)ₙ(tBu-dad), in the gas", "Ions by the loss of L from Ru(CO)2L (L neutral), in the gas", "Ions by the loss of tBu-dad from Ru(CO)ₙ(tBu-dad), in the gas"], "method": {"program": "PySCF 2.15.1, with density fitting. Our own code converges most of its orbitals, by direct minimisation, moves the atoms, and does some of its sums in a faster order.", "structures": "Relaxed in ωB97X-D3(BJ) and def2-TZVP (def2-SVP on C and H past 12 atoms), with core potentials beyond Kr, and with diffuse s and p functions for an anion. Differences of its forces gave the harmonic vibrations. Hirshfeld's charges and spins rest on spherical, spin-restricted Hartree–Fock atoms in their ground configurations, with fractional fillings.", "search": "A neutral's shapes, conformers and spins were searched with the learned potential OrbMol-v2, and then with DFT. Each ion was relaxed in its likely spins, first in def2-SVP, from the neutral's structure, from forms that the potential proposed and, with up to 8 atoms, from stretched and bent ones. It's the lowest form that any start reached, even if its bonds changed. Other isomers weren't searched for, and may lie lower.", "energies": "Differences of single points on those structures, with all electrons and scalar relativity (X2C), in x2c-TZVPPall with diffuse s, p and d functions (on H, x2c-TZVPall with a diffuse s). Each electronic state is the lowest found in ωB97X-D3(BJ), and the other methods start from it. Open shells are unrestricted, and so is a singlet where that was found to lower it. The main method is ωB97M-V, whose VV10 term is added after convergence, and B2GP-PLYP is a double hybrid. Each species has the spin that is lowest in ωB97M-V, unless all three other functionals put another lower. PBE0, and r²SCAN more so, tend to spread a hole or an extra electron too widely, which makes such ions too stable. An anion counts only if it holds its electron, in ωB97M-V and at its own structure, since the energy of one that doesn't depends on the basis.", "shared_terms": "Every method's value includes the same spin–orbit shift, from two-component X2C with Boettger's screening, in a split-valence basis, with 30% exact and 70% non-collinear Slater exchange, whose spin part is scaled where a transition metal's spin would otherwise change. In tests that scaling itself lowered a state by up to 0.14 eV (2% of an ionisation energy), and which states had it isn't recorded. The shift can also miss much of a degenerate level's lowering, which matters most in small radicals of heavy metals. Adiabatic values and thresholds are for 0 K, with the same unscaled zero-point energies. Vertical ones have none. An affinity is positive where the anion lies below the neutral.", "neutrals_whose_search_was_refined_in_PBE0-D3(BJ)_in_dft": ["Ru(CO)2(tBu-dad)", "CO", "Ru(CO)2", "tBu-dad"]}, "checks_against_measurements": ["On 24 measured vertical ionisation energies of transition metals' compounds (d⁰ and d¹⁰ halides and oxides, metallocenes and two carbonyls), ωB97M-V is off by a mean of 0.22 eV (2.3%), which passes the limit of 5% that was set beforehand, as do its trends. It had no case like this one, so this counts as unchecked.", "On 23 measured adiabatic ionisation energies of transition metals' compounds (small oxides, carbonyls, Cp compounds and three monofluorides), ωB97M-V is off by a mean of 0.22 eV (2.9%), which passes the limit of 5% that was set beforehand, as do its trends. It had no case like this one, so this counts as unchecked.", "On 36 measured adiabatic electron affinities of transition metals' compounds (mostly oxides and carbonyls, with only two halides), ωB97M-V is off by a mean of 0.20 eV (9.8%), which passes the limit of 12% that was set beforehand, as do its trends. It had no case like this one, so this counts as unchecked.", "On 14 measured vertical detachment energies (two thirds of them of metal halides' closed-shell anions), ωB97M-V is off by a mean of 0.13 eV (2.7%), but that is too few to judge. It gave no value for 1 more. Its mean signed error is -2.0%, and its largest is 0.22 eV. Its differences between related molecules are 17% off, and 5 of the 5 that are clearly not zero have the right sign. The other methods' mean errors are PBE0-D3(BJ) 11.1% on 14, r²SCAN-D4 15.0% on 14, B2GP-PLYP-D3(BJ) 5.4% on 14, CCSD(T) 1.2% on 14.", "On 16 measured thresholds of dissociative ionisation (of halomethanes, three hydrides and three carbonyls), ωB97M-V is off by a mean of 0.25 eV (2.1%), which passes the limit of 3% that was set beforehand, as do its trends. It had no case like this one, so this counts as unchecked.", "Vertical affinities and the other thresholds have no check of their own."], "check_of_the_search": "120 of these molecules, of up to 25 atoms, were drawn at random and calculated again from other starts, with twice the search. Of 63 main-group ones, 59 kept their ionisation energies and adiabatic affinity within 0.05 eV (about 0.5% of an ionisation energy), and in 1 a value changed by over 0.2 eV or only one search found the ion. Of 57 with a transition metal, 54 kept their ionisation energies and adiabatic affinity within 0.05 eV (about 0.5% of an ionisation energy), and in none a value changed by over 0.2 eV or only one search found the ion.", "check_in_a_second_code": "Psi4 1.11 repeated ωB97M-V's single points for 56 small molecules drawn at random, from its own first guess and with no search for the electronic state. Of 99 adiabatic ionisation energies and affinities, 88 agree within 0.02 eV (about 0.2% of an ionisation energy, or 1% of an affinity), and 9 differ by over 0.1 eV. In 8 of those Psi4's total energies are the higher, as they would be if it stopped in a higher state. The median difference is 0.3 meV. ", "doubts": ["Some of these results are doubtful; see the notes after them."], "ionisation": {"vertical_ionisation_energy": {"eV": {"ωB97M-V": 5.91, "PBE0-D3(BJ)": 6.01, "r²SCAN-D4": 6.04, "B2GP-PLYP-D3(BJ)": 5.89}, "agreement": "They agree on its sign, and span 0.15 eV (3% of ωB97M-V's).", "of_which_eV": {"spin–orbit": 0.0}}, "adiabatic_ionisation_energy": {"eV": {"ωB97M-V": 5.59, "PBE0-D3(BJ)": 5.8, "r²SCAN-D4": 5.92, "B2GP-PLYP-D3(BJ)": 5.73}, "agreement": "They agree on its sign, and span 0.33 eV (6% of ωB97M-V's).", "of_which_eV": {"zero-point": 0.03, "spin–orbit": 0.0}}, "the_ion's_relaxation_from_the_neutral's_structure_in_ωB97M-V_eV": -0.36, "the_orbital_that_is_emptied_in_ωB97M-V": {"percent_on": {"N 2p": 48, "C 2p": 41, "beyond the free atoms' filled and partly filled shells": 5}, "rms_radius_Å": 2.1, "without_that_electron_it_is_a": "doublet"}}, "attachment": {"vertical_electron_affinity": {"eV": {"ωB97M-V": 1.49, "PBE0-D3(BJ)": 1.5, "r²SCAN-D4": 1.63, "B2GP-PLYP-D3(BJ)": 1.94}, "agreement": "They agree on its sign, and span 0.45 eV (30% of ωB97M-V's).", "of_which_eV": {"spin–orbit": -0.01}}, "adiabatic_electron_affinity": {"eV": {"ωB97M-V": 1.67, "PBE0-D3(BJ)": 1.7, "r²SCAN-D4": 1.84, "B2GP-PLYP-D3(BJ)": 2.18}, "agreement": "They agree on its sign, and span 0.51 eV (31% of ωB97M-V's).", "of_which_eV": {"zero-point": 0.06, "spin–orbit": -0.01}}, "anion's_vertical_detachment_energy": {"eV": {"ωB97M-V": 1.83, "PBE0-D3(BJ)": 1.81, "r²SCAN-D4": 1.91, "B2GP-PLYP-D3(BJ)": 2.26}, "agreement": "They agree on its sign, and span 0.45 eV (25% of ωB97M-V's).", "of_which_eV": {"spin–orbit": -0.01}}, "the_ion's_relaxation_from_the_neutral's_structure_in_ωB97M-V_eV": -0.11, "the_extra_electron's_orbital_in_the_relaxed_anion_in_ωB97M-V": {"percent_on": {"Ru 4d": 78, "Ru 5s": 18}, "rms_radius_Å": 1.4, "without_that_electron_it_is_a": "triplet"}}, "breaking": {"a_threshold_is": "The least energy that an electron has to bring, for two parts at rest in their lowest forms. An ion can appear later than that, since no barrier or rate of breaking is calculated, and attachment happens only at the molecule's resonances, which aren't calculated either. A negative threshold means that the step gives out energy. To break a bond into neutrals or an ion pair, an electron usually has to excite the molecule first, which can take several eV more than the energy given. Only the breaks that are listed were calculated, and another, such as one within a ligand or the loss of H2 or HX, may need less.", "breaks": [{"parts": [{"species": "Ru(CO)(tBu-dad)", "name": "carbonyl(1,4-di-tert-butyl-1,4-diazabutadiene)ruthenium", "spins": {"Ru(CO)(tBu-dad)": "singlet", "Ru(CO)(tBu-dad)⁺": "doublet", "Ru(CO)(tBu-dad)⁻": "doublet"}, "in_ωB97M-V_eV": {"adiabatic ionisation energy, to Ru(CO)(tBu-dad)⁺ (rearranged)": 5.72, "adiabatic electron affinity": 0.95}, "notes": ["Ru(CO)(tBu-dad)⁺ has 1 new Ru–H contact at a bonding distance (2.01 Å)."]}, {"species": "CO", "name": "carbon monoxide", "spins": {"CO": "singlet", "CO⁺": "doublet"}, "in_ωB97M-V_eV": {"adiabatic ionisation energy": 14.21}, "notes": ["No form of CO⁻ was found that holds its electron and lies less than 1 eV above CO, in ωB97X-D3(BJ) and without zero-point energy."]}], "thresholds": [{"bond dissociation energy at 0 K": "Ru(CO)2(tBu-dad) → Ru(CO)(tBu-dad) + CO", "eV": {"ωB97M-V": 1.84, "PBE0-D3(BJ)": 2.06, "r²SCAN-D4": 2.05, "B2GP-PLYP-D3(BJ)": 1.65}, "agreement": "They agree on its sign, and span 0.41 eV (22% of ωB97M-V's).", "of_which_eV": {"zero-point": -0.17, "spin–orbit": 0.0}}, {"dissociative ionisation": "e⁻ + Ru(CO)2(tBu-dad) → Ru(CO)(tBu-dad)⁺ (rearranged) + CO + 2 e⁻", "eV": {"ωB97M-V": 7.55, "PBE0-D3(BJ)": 8.02, "r²SCAN-D4": 8.23, "B2GP-PLYP-D3(BJ)": 8.01}, "agreement": "They agree on its sign, and span 0.68 eV (9% of ωB97M-V's).", "of_which_eV": {"zero-point": -0.1, "spin–orbit": -0.01}, "dissociation_energy_of_Ru(CO)2(tBu-dad)⁺_into_these_in_ωB97M-V_eV": 1.96}, {"dissociative ionisation": "e⁻ + Ru(CO)2(tBu-dad) → Ru(CO)(tBu-dad) + CO⁺ + 2 e⁻", "eV": {"ωB97M-V": 16.05, "PBE0-D3(BJ)": 16.03, "r²SCAN-D4": 15.88, "B2GP-PLYP-D3(BJ)": 15.67}, "agreement": "They agree on its sign, and span 0.38 eV (2% of ωB97M-V's).", "of_which_eV": {"zero-point": -0.16, "spin–orbit": 0.0}, "dissociation_energy_of_Ru(CO)2(tBu-dad)⁺_into_these_in_ωB97M-V_eV": 10.46}, {"dissociative attachment": "e⁻ + Ru(CO)2(tBu-dad) → Ru(CO)(tBu-dad)⁻ + CO", "eV": {"ωB97M-V": 0.88, "PBE0-D3(BJ)": 1.18, "r²SCAN-D4": 1.12, "B2GP-PLYP-D3(BJ)": 1.0}, "agreement": "They agree on its sign, and span 0.30 eV (34% of ωB97M-V's).", "of_which_eV": {"zero-point": -0.23, "spin–orbit": -0.01}, "dissociation_energy_of_Ru(CO)2(tBu-dad)⁻_into_these_in_ωB97M-V_eV": 2.55}, {"ion pair": "e⁻ + Ru(CO)2(tBu-dad) → Ru(CO)(tBu-dad)⁻ + CO⁺ + e⁻", "eV": {"ωB97M-V": 15.1, "PBE0-D3(BJ)": 15.16, "r²SCAN-D4": 14.95, "B2GP-PLYP-D3(BJ)": 15.02}, "agreement": "They agree on its sign, and span 0.21 eV (1% of ωB97M-V's).", "of_which_eV": {"zero-point": -0.22, "spin–orbit": -0.01}}]}, {"parts": [{"species": "Ru(CO)2", "name": "dicarbonylruthenium", "spins": {"Ru(CO)2": "singlet", "Ru(CO)2⁺": "doublet", "Ru(CO)2⁻": "doublet"}, "in_ωB97M-V_eV": {"adiabatic ionisation energy": 7.21, "adiabatic electron affinity": 1.18}}, {"species": "tBu-dad", "name": "1,4-di-tert-butyl-1,4-diazabutadiene", "spins": {"tBu-dad": "singlet", "tBu-dad⁺": "doublet", "tBu-dad⁻": "doublet"}, "in_ωB97M-V_eV": {"adiabatic ionisation energy": 8.34, "adiabatic electron affinity": 0.17}, "notes": ["In ωB97M-V the form found of tBu-dad⁺ lies 0.15 eV above (CH3)2CNCHCHNC(CH3)3⁺ (rearranged) and CH3, so it's at best metastable, and a loose complex of those would be lower."]}], "thresholds": [{"bond dissociation energy at 0 K": "Ru(CO)2(tBu-dad) → Ru(CO)2 + tBu-dad", "eV": {"ωB97M-V": 2.76, "PBE0-D3(BJ)": 2.96, "r²SCAN-D4": 3.04, "B2GP-PLYP-D3(BJ)": 2.76}, "agreement": "They agree on its sign, and span 0.28 eV (10% of ωB97M-V's).", "of_which_eV": {"zero-point": -0.11, "spin–orbit": 0.01}}, {"dissociative ionisation": "e⁻ + Ru(CO)2(tBu-dad) → Ru(CO)2⁺ + tBu-dad + 2 e⁻", "eV": {"ωB97M-V": 9.97, "PBE0-D3(BJ)": 10.41, "r²SCAN-D4": 10.64, "B2GP-PLYP-D3(BJ)": 10.58}, "agreement": "They agree on its sign, and span 0.67 eV (7% of ωB97M-V's).", "of_which_eV": {"zero-point": -0.11, "spin–orbit": 0.0}, "dissociation_energy_of_Ru(CO)2(tBu-dad)⁺_into_these_in_ωB97M-V_eV": 4.38}, {"dissociative ionisation": "e⁻ + Ru(CO)2(tBu-dad) → Ru(CO)2 + tBu-dad⁺ + 2 e⁻", "eV": {"ωB97M-V": 11.1, "PBE0-D3(BJ)": 11.09, "r²SCAN-D4": 11.06, "B2GP-PLYP-D3(BJ)": 11.14}, "agreement": "They agree on its sign, and span 0.08 eV (1% of ωB97M-V's).", "of_which_eV": {"zero-point": -0.16, "spin–orbit": 0.01}, "dissociation_energy_of_Ru(CO)2(tBu-dad)⁺_into_these_in_ωB97M-V_eV": 5.51}, {"dissociative attachment": "e⁻ + Ru(CO)2(tBu-dad) → Ru(CO)2⁻ + tBu-dad", "eV": {"ωB97M-V": 1.58, "PBE0-D3(BJ)": 1.59, "r²SCAN-D4": 1.54, "B2GP-PLYP-D3(BJ)": 1.38}, "agreement": "They agree on its sign, and span 0.21 eV (13% of ωB97M-V's).", "of_which_eV": {"zero-point": -0.15, "spin–orbit": 0.0}, "dissociation_energy_of_Ru(CO)2(tBu-dad)⁻_into_these_in_ωB97M-V_eV": 3.25}, {"dissociative attachment": "e⁻ + Ru(CO)2(tBu-dad) → Ru(CO)2 + tBu-dad⁻", "eV": {"ωB97M-V": 2.59, "PBE0-D3(BJ)": 2.67, "r²SCAN-D4": 2.61, "B2GP-PLYP-D3(BJ)": 2.66}, "agreement": "They agree on its sign, and span 0.08 eV (3% of ωB97M-V's).", "of_which_eV": {"zero-point": -0.24, "spin–orbit": 0.01}, "dissociation_energy_of_Ru(CO)2(tBu-dad)⁻_into_these_in_ωB97M-V_eV": 4.25}, {"ion pair": "e⁻ + Ru(CO)2(tBu-dad) → Ru(CO)2⁺ + tBu-dad⁻ + e⁻", "eV": {"ωB97M-V": 9.8, "PBE0-D3(BJ)": 10.12, "r²SCAN-D4": 10.21, "B2GP-PLYP-D3(BJ)": 10.48}, "agreement": "They agree on its sign, and span 0.68 eV (7% of ωB97M-V's).", "of_which_eV": {"zero-point": -0.23, "spin–orbit": 0.0}}]}], "notes": ["In ωB97M-V the lowest dissociative ionisation here is e⁻ + Ru(CO)2(tBu-dad) → Ru(CO)(tBu-dad)⁺ (rearranged) + CO + 2 e⁻, at 7.55 eV. It's the lowest in the other methods too.", "Of the thresholds given, the lowest whose ion keeps its own bonds is e⁻ + Ru(CO)2(tBu-dad) → Ru(CO)2⁺ + tBu-dad + 2 e⁻, at 9.97 eV.", "In ωB97M-V the lowest dissociative attachment here is e⁻ + Ru(CO)2(tBu-dad) → Ru(CO)(tBu-dad)⁻ + CO, at 0.88 eV. It's the lowest in the other methods too."]}, "structures": [{"species": "Ru(CO)2(tBu-dad)", "spin": "triplet", "⟨S²⟩_in_ωB97M-V": 2.01, "spins_relaxed": ["singlet", "triplet"], "electronic_energies_of_other_low_spins_over_this_one_eV": {"singlet": {"ωB97M-V": 0.01, "PBE0-D3(BJ)": 0.03, "r²SCAN-D4": 0.01, "B2GP-PLYP-D3(BJ)": 0.04, "note": "This is a mixture of spins (⟨S²⟩ is 1.01 in ωB97M-V), so the pure singlet's gap may differ much. It's probably about twice as large."}}, "in_ωB97X-D3(BJ)": {"parts": [{"part": "Ru", "count": 1, "Hirshfeld_charge_e": 0.34, "Hirshfeld_spin": 1.0}, {"part": "CO", "count": 2, "distances_Å": {"Ru–C": 1.876}, "Hirshfeld_charge_e": -0.09, "Hirshfeld_spin": 0.04}, {"part": "tBu-dad", "count": 1, "distances_Å": {"Ru–N": [2.115, 2.116]}, "Hirshfeld_charge_e": -0.14, "Hirshfeld_spin": 0.92}], "angles_degrees": {"C–Ru–C": [85], "C–Ru–N": [98, 177], "N–Ru–N": [79]}, "zero_point_energy_eV": 8.428, "atoms_Å": "Ru 0.000 0.000 0.000; C 1.710 -0.697 -0.330; O 2.780 -1.056 -0.549; C 0.763 1.651 -0.461; O 1.293 2.627 -0.753; C -1.390 -4.243 1.041; C -0.376 -3.172 0.608; C 0.138 -3.552 -0.788; C 0.763 -3.162 1.637; N -0.956 -1.809 0.538; C -2.236 -1.614 0.835; C -2.761 -0.316 0.760; N -1.964 0.681 0.395; C -2.495 2.063 0.307; C -3.984 2.167 0.671; C -2.331 2.553 -1.140; C -1.710 2.948 1.286; H -1.790 -4.049 2.049; H -2.230 -4.325 0.336; H -0.883 -5.218 1.068; H -0.696 -3.566 -1.507; H 0.599 -4.553 -0.771; H 0.889 -2.842 -1.157; H 1.543 -2.435 1.380; H 1.235 -4.155 1.701; H 0.371 -2.899 2.632; H -2.890 -2.433 1.135; H -3.812 -0.156 1.003; H -4.617 1.573 -0.006; H -4.179 1.851 1.707; H -4.298 3.217 0.580; H -2.911 1.913 -1.823; H -1.284 2.532 -1.464; H -2.695 3.588 -1.239; H -0.634 2.944 1.072; H -2.062 3.990 1.232; H -1.851 2.586 2.317"}}, {"species": "Ru(CO)2(tBu-dad)⁺", "spin": "doublet", "⟨S²⟩_in_ωB97M-V": 0.75, "spins_relaxed": ["doublet", "quartet"], "starts_relaxed": {"by the learned potential": 34, "by DFT": 3}, "in_ωB97X-D3(BJ)": {"parts": [{"part": "Ru", "count": 1, "Hirshfeld_charge_e": 0.36, "Hirshfeld_spin": 0.99}, {"part": "CO", "count": 2, "distances_Å": {"Ru–C": 1.896}, "Hirshfeld_charge_e": 0.01, "Hirshfeld_spin": 0.0}, {"part": "tBu-dad", "count": 1, "distances_Å": {"Ru–N": [2.168, 2.169]}, "Hirshfeld_charge_e": 0.61, "Hirshfeld_spin": 0.02}], "angles_degrees": {"C–Ru–C": [85], "C–Ru–N": [99, 176], "N–Ru–N": [77]}, "zero_point_energy_eV": 8.462, "atoms_Å": "Ru 0.000 0.000 0.000; C 1.174 -1.107 -0.997; O 1.924 -1.743 -1.570; C 1.589 0.743 0.720; O 2.573 1.150 1.120; C -0.349 3.360 1.337; C -1.171 2.291 2.066; C -2.446 2.934 2.621; C -0.395 1.645 3.219; N -1.450 1.206 1.071; C -2.649 0.904 0.768; C -2.889 -0.172 -0.215; N -1.891 -0.765 -0.736; C -2.099 -1.862 -1.736; C -1.453 -3.123 -1.150; C -1.422 -1.410 -3.035; C -3.578 -2.142 -2.015; H 0.586 2.964 0.923; H -0.931 3.803 0.514; H -0.087 4.163 2.041; H -3.044 3.423 1.836; H -2.155 3.714 3.338; H -3.076 2.213 3.165; H -1.009 0.882 3.722; H -0.133 2.415 3.959; H 0.538 1.172 2.888; H -3.516 1.407 1.206; H -3.925 -0.424 -0.464; H -0.385 -2.990 -0.936; H -1.958 -3.420 -0.218; H -1.548 -3.949 -1.869; H -0.353 -1.202 -2.904; H -1.905 -0.503 -3.430; H -1.515 -2.203 -3.791; H -4.096 -1.271 -2.447; H -3.642 -2.953 -2.753; H -4.118 -2.479 -1.117"}}, {"species": "Ru(CO)2(tBu-dad)⁻", "spin": "doublet", "⟨S²⟩_in_ωB97M-V": 0.77, "spins_relaxed": ["doublet", "quartet"], "starts_relaxed": {"by the learned potential": 34, "by DFT": 3}, "in_ωB97X-D3(BJ)": {"parts": [{"part": "Ru", "count": 1, "Hirshfeld_charge_e": 0.11, "Hirshfeld_spin": -0.04}, {"part": "CO", "count": 2, "distances_Å": {"Ru–C": 1.814}, "Hirshfeld_charge_e": -0.31, "Hirshfeld_spin": 0.06}, {"part": "tBu-dad", "count": 1, "distances_Å": {"Ru–N": [2.171, 2.171]}, "Hirshfeld_charge_e": -0.49, "Hirshfeld_spin": 0.92}], "angles_degrees": {"C–Ru–C": [84], "C–Ru–N": [99, 176, 177], "N–Ru–N": [77]}, "zero_point_energy_eV": 8.364, "atoms_Å": "Ru 0.000 0.000 0.000; C 1.312 -0.518 -1.140; O 2.181 -0.833 -1.864; C 1.238 1.182 0.602; O 2.057 1.936 0.971; C -1.389 2.919 1.700; C -1.672 1.560 2.361; C -3.014 1.668 3.109; C -0.583 1.222 3.392; N -1.648 0.527 1.312; C -2.723 -0.213 1.078; C -2.682 -1.194 0.070; N -1.568 -1.363 -0.630; C -1.506 -2.383 -1.692; C -0.391 -3.378 -1.335; C -1.193 -1.672 -3.018; C -2.810 -3.179 -1.878; H -0.442 2.894 1.147; H -2.190 3.160 0.983; H -1.339 3.721 2.458; H -3.842 1.932 2.432; H -2.937 2.461 3.870; H -3.271 0.731 3.627; H -0.811 0.258 3.874; H -0.524 2.003 4.170; H 0.397 1.129 2.908; H -3.653 -0.092 1.642; H -3.582 -1.792 -0.105; H 0.564 -2.860 -1.187; H -0.640 -3.897 -0.394; H -0.268 -4.132 -2.132; H -0.271 -1.083 -2.937; H -2.011 -0.980 -3.274; H -1.078 -2.404 -3.837; H -3.653 -2.527 -2.158; H -2.670 -3.912 -2.688; H -3.086 -3.735 -0.967"}}], "notes_on_the_results": {"doubts": ["ωB97M-V lies 0.45 eV outside the other functionals' range for e⁻ + Ru(CO)2(tBu-dad) → Ru(CO)(tBu-dad)⁺ (rearranged) + CO + 2 e⁻ (and over 0.3 eV for 2 more thresholds), so the main value is unsure. In smaller compounds of transition metals where it did so, CCSD(T) usually lay towards the others.", "The singlet of Ru(CO)2(tBu-dad) lies too close to its triplet to be sure of its spin.", "The triplet of Ru(CO)(tBu-dad) lies too close to its singlet to be sure of its spin."]}, "run_times": ["ωB97X-D3(BJ) relaxations of a neutral species, with its vibrations, and its single points in four functionals and with spin–orbit coupling, and its ions at that structure, its Hartree–Fock orbitals and its dipole in small fields, in PySCF (37 atoms): 4,413 s on 32 vCPUs (AMD EPYC).", "search over the ions' shapes, conformers and spins, with the learned potential OrbMol-v2, 4 runs (5 to 37 atoms): 17 to 529 s each on 4 vCPUs (AMD EPYC).", "ωB97X-D3(BJ) relaxations of a cation, with its vibrations, and its single points in four functionals and with spin–orbit coupling, in PySCF (37 atoms): 3,880 s on 32 vCPUs (Intel Xeon).", "ωB97X-D3(BJ) relaxations of an anion, with its vibrations, and its single points in four functionals and with spin–orbit coupling, in PySCF (37 atoms): 8,805 s on 32 vCPUs (AMD EPYC).", "search over shapes, conformers and spins, with the learned potential OrbMol-v2 (35 atoms): 491 s on 4 vCPUs (AMD EPYC).", "ωB97X-D3(BJ) relaxations of a neutral species, with its vibrations, and its single points in four functionals and with spin–orbit coupling, and its ions at that structure, its Hartree–Fock orbitals and its dipole in small fields, in PySCF, 2 runs (32 to 35 atoms): 1,728 to 7,138 s each on 16 vCPUs (AMD EPYC, Intel Xeon).", "ωB97X-D3(BJ) relaxations of a cation, with its vibrations, and its single points in four functionals and with spin–orbit coupling, in PySCF, 2 runs (32 to 35 atoms): 2,432 to 6,960 s each on 16 vCPUs (AMD EPYC).", "ωB97X-D3(BJ) relaxations of an anion, with its vibrations, and its single points in four functionals and with spin–orbit coupling, in PySCF, 2 runs (32 to 35 atoms): 2,198 to 19,904 s each on 16 vCPUs (AMD EPYC, Intel Xeon).", "ωB97X-D3(BJ) relaxations of a neutral species, with its vibrations, and its single points in four functionals and with spin–orbit coupling, and its ions at that structure, its Hartree–Fock orbitals and its dipole in small fields, in PySCF, 2 runs (2 to 5 atoms): 21 to 616 s each on 4 vCPUs (AMD EPYC).", "ωB97X-D3(BJ) relaxations of a cation, with its vibrations, and its single points in four functionals and with spin–orbit coupling, in PySCF, 2 runs (2 to 5 atoms): 26 to 617 s each on 4 vCPUs (AMD EPYC).", "ωB97X-D3(BJ) relaxations of an anion, in PySCF (2 atoms): 14 s on 4 vCPUs (AMD EPYC).", "ωB97X-D3(BJ) relaxations of an anion, with its vibrations, and its single points in four functionals and with spin–orbit coupling, in PySCF (5 atoms): 1,019 s on 4 vCPUs (AMD EPYC)."]}